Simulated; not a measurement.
{"material": "amorphous Hf₅₉Sc₁₇Zr₁₅Si₉ oxide", "nominal_atomic_percent": {"Hf": 20.24, "O": 65.69, "Sc": 5.83, "Si": 3.09, "Zr": 5.15}, "how_its_cells_were_made": "The learned potential PET-MAD-S 1.6 cooled 6 melts of about 100 atoms (starting temperature 4100 to 4500 K) at 90 to 98 K/ps, with its pressure corrected to DFT's, to 45% of their starting temperature, and then to 300 K in a few ps. VASP, in r²SCAN+rVV10 without spin, then relaxed each glass's atoms and volume at 0 K. Springs kept the hot anions from pairing. So fast a quench leaves more disorder than a real glass has, and the composition may really crystallise or unmix.", "cell": "Number 5 of 6. One cell's values scatter about the glass's.", "atoms_in_the_cell": {"Hf": 20, "O": 65, "Sc": 6, "Si": 3, "Zr": 5}, "structure": {"method": "A learned potential's quench, last relaxed in r²SCAN+rVV10 by our DFT code.", "cubic_cell_side_angstrom": 10.603, "positions_angstrom": {"Hf": [[4.12, 0.87, 2.86], [7.27, 10.49, 1.28], [1.94, 5.93, 7.73], [2.57, 9.6, 5.06], [7.54, 6.34, 1.38], [9.95, 2.79, 6.76], [9.44, 5.82, 6.99], [8.09, 10.55, 7.04], [7.03, 3.21, 1.93], [10.09, 4.69, 10.37], [10.02, 8.33, 1.57], [4.33, 5.94, 3.09], [2.34, 2.44, 5.11], [4.73, 4.85, 10.51], [4.88, 4.99, 7.27], [5.36, 7.82, 6.16], [3.4, 9.18, 8.57], [10.23, 0.63, 3.56], [4.47, 1.53, 10.1], [7.11, 4.81, 4.97]], "O": [[6.26, 6.49, 7.38], [9.4, 9.27, 6.31], [0.34, 7.11, 7.01], [2.07, 7.77, 8.63], [8.92, 7.04, 8.52], [6.61, 0.74, 5.88], [0.27, 8.41, 10.31], [3.58, 5.29, 8.85], [0.5, 1.24, 1.82], [6.69, 8.56, 4.66], [5.51, 9.68, 2.41], [5.56, 10.6, 0.02], [3.91, 1.07, 5.02], [1.31, 0.61, 4.75], [5.72, 1.76, 8.42], [3.26, 3.37, 10.6], [3.61, 6.51, 6.65], [3.03, 0.71, 8.7], [2.46, 5.64, 3.61], [0.36, 0.24, 9.0], [5.06, 8.26, 9.02], [7.98, 1.63, 0.25], [5.86, 7.22, 2.4], [3.02, 9.96, 3.18], [1.24, 1.95, 7.08], [0.48, 3.08, 4.63], [1.23, 7.41, 2.08], [0.58, 4.57, 6.98], [4.04, 9.28, 6.55], [10.47, 6.2, 3.98], [6.18, 6.43, 10.46], [5.78, 2.92, 0.22], [9.26, 10.1, 1.02], [3.18, 8.95, 10.6], [4.32, 7.97, 4.17], [8.17, 10.5, 3.3], [8.04, 4.29, 0.4], [6.4, 3.7, 6.54], [9.07, 4.22, 8.47], [8.96, 4.13, 5.61], [10.4, 9.26, 3.42], [7.97, 5.0, 2.99], [9.43, 6.45, 0.72], [3.25, 1.12, 1.09], [5.94, 4.41, 8.92], [3.66, 3.44, 6.36], [8.85, 2.5, 2.95], [1.02, 5.68, 9.64], [8.26, 6.56, 5.53], [5.48, 4.68, 1.97], [6.18, 1.39, 2.4], [6.7, 9.04, 7.22], [5.37, 5.77, 4.89], [0.33, 2.82, 10.28], [7.15, 8.57, 0.37], [3.72, 6.42, 1.03], [9.23, 1.28, 5.47], [8.63, 1.76, 7.99], [8.59, 9.61, 8.83], [0.42, 4.29, 1.75], [8.38, 7.76, 2.62], [1.68, 7.9, 4.75], [6.44, 3.19, 4.0], [1.63, 9.86, 7.15], [2.89, 2.65, 3.15]], "Sc": [[1.99, 7.31, 0.12], [9.96, 1.05, 10.6], [5.01, 8.28, 0.49], [7.47, 1.46, 4.27], [5.23, 1.99, 6.48], [8.84, 8.27, 4.54]], "Si": [[1.33, 6.82, 3.63], [1.53, 0.66, 7.98], [5.68, 8.48, 3.43]], "Zr": [[1.82, 2.72, 1.27], [7.14, 7.98, 8.91], [7.33, 2.99, 9.21], [9.97, 4.25, 3.45], [10.42, 8.66, 8.33]]}}, "density": {"method": "The volume that VASP's r²SCAN+rVV10 gave after the learned potential's quench.", "known_error": "It was 4% from the measured density (root mean square) in 45 oxide glasses and dense films.", "g_per_cm3": 7.55}, "thermal_conductivity": {"method": "Calculated by the harmonic theory of Allen and Feldman, in r²SCAN+rVV10 without spin, by our plane-wave PAW DFT code. That relaxed the cell's atoms again at its volume, to 0.003 eV/Å, and found its force constants by perturbation theory, at 500 eV and Γ. They were interpolated to 4×4×4 wavevectors, with the long-ranged forces of the Born charges. A mode's diffusivity sums its couplings to the others by the heat flux, and we gave that sum's delta function a Gaussian's standard deviation of 1.2 meV, which is four spacings of the lower half of the modes. The modes have Bose–Einstein statistics, and the structure is frozen at every temperature. Anharmonicity, the long free paths of sound waves, any electrons' heat and a film's interfaces are left out.", "known_error": "It usually reads low, and it failed its check on films. For about 55 bulk oxide glasses at room temperature, it gave a median 0.8 of the measured value, and 0.65 to 1.1 for eight in ten. About a quarter of those were measured as diffusivities, which we multiplied by our own heat capacities. For 19 oxide and nitride films the median was 0.8 too, but that range was 0.5 to 1.6, and it predicted the changes between one laboratory's films no better than assuming none. In–Zn and In–Ga–Zn oxides read 0.45 to 0.75, and no oxide of Hf or Zr could be checked. Other temperatures are nearly unchecked, and the cold values can be much lower still, as Si₃N₄'s was at 100 K.", "at_300_k_w_per_m_k": 0.847, "along_x_y_and_z_at_300_k_w_per_m_k": [0.884, 0.815, 0.841], "by_temperature_w_per_m_k": {"100 K": 0.398, "150 K": 0.565, "200 K": 0.692, "250 K": 0.782, "300 K": 0.847, "400 K": 0.926, "500 K": 0.97, "600 K": 0.997}}, "dielectric_response": {"method": "Perturbation theory in r²SCAN+rVV10 by our DFT code, on a shifted 2×2×2 mesh, with the ions' part from the harmonic modes at Γ. One soft mode can dominate that part in a cell.", "known_error": "These weren't themselves checked against measurements. In 356 oxide cells both constants were a median 2% above those of a method in VASP, whose static constant erred by about 25% against measured oxides. That one was 1.6 to 1.8 times too high for five of nine films with much La or Zr, and only 0.4 to 0.6 of the four highest measured constants, those of Nb₂O₅, SrTa₂O₆, LaLuO₃ and a bismuth borate.", "electronic_dielectric_constant": 4.3, "static_dielectric_constant": 20.1, "mean_born_charges_e": {"Hf": 4.94, "O": -2.42, "Sc": 3.78, "Si": 3.51, "Zr": 5.08}}, "run_times": ["r²SCAN+rVV10 relaxation, perturbation theory with a field and Allen–Feldman sums in our DFT code (99 atoms): 497 s on 16 vCPUs (AMD EPYC)."]}